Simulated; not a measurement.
{"formula": "PS3F", "space_group": "Pc", "property": "piezoelectric response", "method": {"name": "r²SCAN+rVV10, from the Berry phases and stresses of strained cells, the Born charges and the vibrations at Γ, at 0 K, with the response to a field in r²SCAN", "program": "dft", "known_error": "In our tests of r²SCAN on three crystals like wurtzite, d₃₃ was 2 to 20% from the measured one, and a soft crystal's coefficients, or those whose electrons' and atoms' parts largely cancel, can be much further off."}, "notes": ["The coefficients are the independent ones of one domain, in Voigt's notation, with x along a and y in the plane of a and b. e is for a held strain, and d for a free crystal. Both change sign in the inverted crystal.", "The remaining notes are on the crystal's structure and ground state.", "The gap in r²SCAN+rVV10 is typically 20 to 30% too narrow, by our tests."], "caution": "Some of these results are doubtful; see the notes after them.", "values": {"largest_longitudinal_e_C_per_m2": 0.18, "largest_longitudinal_d_pC_per_N": null, "largest_shear_d_pC_per_N": null, "size_of_hydrostatic_d_pC_per_N": 8.6, "largest_longitudinal_g_mV_m_per_N": null, "largest_thickness_coupling_k2_percent": 3.6, "largest_shear_thickness_coupling_k2_percent": 5.2, "largest_clamped_film_e31f_C_per_m2": 0.14, "largest_harvesting_figure_GPa": 0.51, "e_C_per_m2": {"e11": -0.18, "e12": -0.09, "e13": 0.02, "e15": -0.04, "e24": -0.05, "e26": -0.02, "e31": -0.01, "e32": -0.01, "e33": 0.08, "e35": -0.02}, "d_pC_per_N": null, "elastic_constants_GPa": {"C11": 28.3, "C12": 6.0, "C13": 2.5, "C22": 25.5, "C23": 8.5, "C33": 20.7, "C44": 3.7, "C55": 5.8, "C66": 2.0, "C15": -5.8, "C25": -2.8, "C35": 3.2, "C46": -0.7}}, "structure": {"cell": {"a": 6.504, "b": 6.433, "c": 6.952, "beta": 129.59}, "sites": [["P", "2a", 0, 0.1981, 0], ["S", "2a", -0.0834, 0.1189, 0.5126], ["S", "2a", 0.2225, 0.2119, 0.872], ["S", "2a", 0.6892, 0.3665, 0.829], ["F", "2a", 0.2371, 0.2566, 0.2774]], "relaxed_in": "r²SCAN+rVV10", "starting_structure": "a calculated one from the Alexandria database"}, "ground_state": {"method": "r²SCAN+rVV10", "program": "dft", "energy_above_hull_meV_per_atom": 79, "magnetic_order": "none"}, "notes_on_the_results": {"notes": ["The longitudinal e is largest in size along (x, y, z) = (0.99, 0.00, 0.16), at −0.18 C/m². Of that, −0.17 comes from the electrons with the atoms held, and −0.01 from the atoms' shifts.", "A plate's most nearly longitudinal thickness vibration has a coupling k² of up to 3.6%, with the plate's normal along (x, y, z) = (0.86, 0.00, 0.52). Along it, the static permittivity with the cell held is 4.3, and the stiffness against stretching is 16 GPa. A shear thickness vibration's k² is up to 5.2%, with the normal along (x, y, z) = (0.39, 0.32, 0.86). Its motion is along (x, y, z) = (0.82, 0.48, −0.31), with an e of 0.08 C/m² in size and a stiffness at zero field of 3.4 GPa. The static permittivity along that normal is 4.0.", "In a film that its substrate holds in the plane, the transverse coefficient e₃₁,f, which is the charge on its faces for a stretch in the plane, is up to 0.14 C/m² in size, with the film's normal along (x, y, z) = (0.87, 0.35, 0.35). With that normal, e₃₁,f is +0.14 C/m² for a stretch along (x, y, z) = (−0.34, −0.09, 0.94), against 0.00 for one across that. Of the +0.14, −0.11 comes from the electrons with the atoms held, and +0.25 from the atoms' shifts, to which the vibration at 858 cm⁻¹ (48% P and 47% F, by kinetic energy) gives +0.16. The harvesting figure e₃₁,f²/ε is up to 0.51 GPa, with the normal along (x, y, z) = (0.77, 0.34, 0.54), where the film's relative permittivity is 4.4.", "The strain coefficients d are too unsure to count one by one, since together they would change by more than a quarter with C₁₁, C₂₂, … C₆₆ each 1 GPa stiffer and the vibrations stiffer by their likely error. Most of that change comes from the elastic constants. So stiffened, the largest longitudinal d would be 13.3 pC/N, a plate's largest voltage coefficient g would be 310 mV m/N and the largest shear coefficient would be 19.1 pC/N. The hydrostatic coefficient, which is the polarisation that an equal pressure on all sides gives, is less sensitive, and is 8.6 pC/N in size.", "Those oversensitive figures came out as follows: the largest longitudinal d 18.5 pC/N, a plate's largest g 427.7 mV m/N and the largest shear coefficient 28.7 pC/N.", "The remaining notes are on the crystal's structure and ground state.", "The crystal's relaxation moved far from the starting structure."]}, "run_times": {"this_property": ["r²SCAN+rVV10 finite-difference Γ-point phonons with their ground state (10 atoms, 72 k-points): 2.2 min on 16 vCPUs (Intel Xeon).", "r²SCAN DFPT permittivity and Born charges with their ground state (10 atoms, 72 k-points, further k-points of its own for the field's response): 12 s on 16 vCPUs (Intel Xeon).", "r²SCAN+rVV10 single point with Berry-phase polarisation, 9 runs (10 atoms, 80 k-points): 14 to 21 s each on 4 vCPUs (Intel Xeon), summing to 2.6 min.", "Together these used 49 vCPU-minutes."]}}